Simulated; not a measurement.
{"formula": "LiIrSn4", "space_group": "I4/mcm", "property": "surface energy and work function", "of": {"face": "(1 0 1)", "terminations": ["Sn, with Li at 0.13 Å beneath it as cut", "Sn, with Ir at 0.24 Å beneath it as cut"]}, "method": {"name": "r²SCAN on a slab", "program": "dft", "known_error": "In our r²SCAN tests, work functions were 0.2 eV too low on average and up to 0.7 (37 faces of 16 crystals), and five elements' mean surface energies within 21% of measurement; compounds' are untested."}, "notes": ["The surface stress is rough: in our test on one face of a metal, it went from 0.8 to 1.9 N/m with the mesh and the thickness.", "The cut breaks 25.2 Sn–Sn (2.95 to 3.53 Å), 9.2 Ir–Sn (2.82 Å), 9.2 Li–Sn (2.93 Å) and 2.3 Li–Ir (2.85 Å) bonds per nm², for the two new faces together.", "The slab's two sides differ, so its energy and stress are their means, and any pair of numbers is in the order of the terminations.", "The slab is bare and stoichiometric. A learned potential (PET-OMat) chose its cut and starting positions, from which r²SCAN relaxed it, with its middle held. A reconstruction may have been missed, and no other thickness was tried.", "The values leave out spin–orbit coupling."], "structure": {"cell": {"a": 6.62, "c": 11.399}, "sites": [["Li", "4c", 0, 0, 0], ["Ir", "4a", 0, 0, 0.25], ["Sn", "16l", 0.1578, 0.6578, 0.135]], "relaxed_in": "r²SCAN", "starting_structure": "a measured one from the Crystallography Open Database", "slab": {"atoms": 24, "thickness_A": 11.4, "surface_cell": {"a": 6.62, "b": 7.38, "gamma": 116.7}}}, "values": {"mean_surface_energy_J_per_m2": 0.87, "work_function_eV": [3.95, 4.51], "mean_tensile_surface_stress_averaged_over_directions_N_per_m": 0.9, "outer_atoms_move_out_from_slab_middle_A": [{"Sn": -0.07}, {"Sn": 0.2}]}, "ground_state": {"method": "r²SCAN", "program": "dft", "energy_above_hull_meV_per_atom": 0, "magnetic_order": "none"}, "notes_on_the_results": {"notes": ["Another cut of this face gives 0.77 J/m²."]}, "run_times": {"this_property": ["The learned potential PET-OMat, first guess at the structure, which DFT may not use (12 atoms): 10 s on 4 vCPUs (AMD EPYC).", "The learned potential PET-OMat, screening and relaxations of candidate slabs, 3 runs (at most 112 atoms): from 44 s (1 face) to 4.6 min (14 faces) on 16 vCPUs, summing to 6.2 min.", "r²SCAN relaxation in a fixed cell, 4 runs (cell with vacuum): from 29 s (24 atoms, 36 k-points, 6 steps) to 2.0 min (48 atoms, 20 k-points, 7 steps) on 16 vCPUs (AMD EPYC), summing to 4.3 min.", "r²SCAN single point, 8 runs: from 26 s (12 atoms, 972 k-points) to 1.8 min (24 atoms, 480 k-points) on 16 vCPUs (AMD EPYC), summing to 7.3 min.", "Together these used 4.8 vCPU-hours.", "These runs were for 4 cuts of its faces together."]}}